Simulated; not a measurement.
{"formula": "Sc4P2SeS", "space_group": "I-4m2", "property": "optical response and colour of a metal", "method": {"name": "r²SCAN", "program": "dft", "known_error": "In our tests on 21 metals, its reflectance near 633 nm missed the measured one by 4 percentage points in the median, but by 19 to 28 in copper, TiN and AuAl₂, and in an earlier test by 38 in VN."}, "notes": ["The spectrum is that of independent particles, without local fields or spin–orbit coupling. The free electrons' damping isn't calculated, but taken as 0.1 eV. The transitions between bands are smeared by 0.1 eV, and their lifetimes, which would smooth peaks and dips, are left out.", "A reflectance is a flat surface's at normal incidence, and the colour is that of its mirror reflection in daylight. They and ε are means over polarisations. The film is free-standing and has that mean ε, and the sunlight is AM1.5G. The sphere is far smaller than the wavelength, and a value for a range is a mean over photon energy.", "The lowest plasmon is taken as the first energy at which ε₁ rises through zero with an ε₂ under 2, or under 5 if that zero is sharp. The strongest peak of energy loss can lie far higher."], "structure": {"cell": {"a": 5.318, "c": 10.705}, "sites": [["Sc", "4e", 0, 0, 0.2395], ["Sc", "4f", 0, 0.5, 0.0069], ["P", "2a", 0, 0, 0], ["P", "2c", 0, 0.5, 0.25], ["Se", "2b", 0, 0, 0.5], ["S", "2d", 0, 0.5, 0.75]], "relaxed_in": "r²SCAN", "starting_structure": "a calculated one from the Alexandria database"}, "values": {"unscreened_plasma_energy_of_free_electrons_eV": 4.48, "least_unscreened_plasma_energy_over_polarisations_eV": 3.53, "polarisation_of_plasmon_and_onset": "across c", "lowest_plasmon_eV": 1.53, "interband_onset_eV": null, "width_of_clear_window_above_plasmon_eV": 0.0, "reflectance_percent": {"450 nm": 29, "550 nm": 26, "633 nm": 21, "650 nm": 21}, "permittivity_at_633_nm": {"ε1": 4.5, "ε2": 4.1}, "interband_ε2": {"0.5 eV": 12, "0.75 eV": 14, "1 eV": 5.1, "1.25 eV": 2.7, "1.5 eV": 1.9, "2 eV": 4.0, "3 eV": 7.5, "5 eV": 7.9}, "colour_CIELAB": {"L*": 57, "a*": -3, "b*": -6, "C*": 7}, "sunlight_absorbed_by_an_opaque_piece_percent": 55, "daylight_through_a_10_nm_film_percent": 58, "width_of_hyperbolic_range_eV": 0.0, "absorption_of_a_small_sphere_in_water_um2_per_um3": {"400 to 700 nm": 12, "700 to 1350 nm": 19}, "mean_interband_ε2_from_800_to_2500_nm": 7.4}, "ground_state": {"method": "r²SCAN", "program": "dft", "energy_above_hull_meV_per_atom": 21, "magnetic_order": "none"}, "notes_on_the_results": {"notes": ["The free electrons' plasma energy is 4.48 eV (4.9 across c and 3.5 along c). The plasmon is given for light polarised across c, where the crystal conducts best. With the transitions between bands, the lowest plasmon lies at 1.53 eV, where that polarisation's ε₁ rises through zero and ε₂, with the free electrons' part, is 1.7. By axis, the lowest plasmons are: 1.53 eV across c and none under 8 eV (a zero at 1.58 eV is too damped) along c.", "Up to 8 eV, the mean ε₂ of the transitions between bands has a local peak of 9.9 at 3.8 eV. For light polarised across c, the ε₂ of the transitions between bands is already over 1 at 0.3 eV, the lowest energy that is looked at, so no onset is given. But it falls under 1 higher up. Counting only energies below 5 eV, it stays there longest from 1.14 eV, and that stretch ends at 1.53 eV. It is over 1 at the plasmon, so no clear window, in which it would stay under 1, opens there.", "At 633 nm, depending on the polarisation, it reflects 21% across c and 23% along c, a contrast of 2 points.", "Between 0.5 and 5 eV, a small sphere of it in water absorbs with its most prominent peak at 1.38 eV, where its cross-section for each volume is 64 μm² per μm³ and ε is −3.4 + 1.8i for the polarisation that absorbs most. The sphere's plasmon needs ε₁ near −3.5 and a small ε₂.", "From 7.06 eV to 7.37 eV, ε₁ is negative for one polarisation and positive for another, and that is the widest of several such stretches. But to count as hyperbolic it has to be larger in size than ε₂ in both, and no such range is 0.05 eV wide. Within that stretch it comes nearest at 7.12 eV, where ε is 0.84 + 6.6i across c and −0.92 + 7.1i along c."]}, "run_times": {"this_property": ["r²SCAN single point with independent-particle optics (8 atoms, 392 k-points, 196-point k-mesh for the optics, 106 bands, k·p interpolation between the k-points): 55 s on 4 vCPUs (AMD EPYC)."]}}